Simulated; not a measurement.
{"formula": "Mg2TaAlB8", "space_group": "P6/mmm", "property": "optical response and colour of a metal", "method": {"name": "r²SCAN", "program": "dft", "known_error": "In our tests on 21 metals, its reflectance near 633 nm missed the measured one by 4 percentage points in the median, but by 19 to 28 in copper, TiN and AuAl₂, and in an earlier test by 38 in VN."}, "notes": ["The spectrum is that of independent particles, without local fields or spin–orbit coupling. The free electrons' damping isn't calculated, but taken as 0.1 eV. The transitions between bands are smeared by 0.1 eV, and their lifetimes, which would smooth peaks and dips, are left out.", "A reflectance is a flat surface's at normal incidence, and the colour is that of its mirror reflection in daylight. They and ε are means over polarisations. The film is free-standing and has that mean ε, and the sunlight is AM1.5G. The sphere is far smaller than the wavelength, and a value for a range is a mean over photon energy. The dip is the lowest clear local minimum from 390 to 750 nm, and its place is only rough.", "The lowest plasmon is taken as the first energy at which ε₁ rises through zero with an ε₂ under 2, or under 5 if that zero is sharp."], "structure": {"cell": {"a": 3.034, "c": 13.741}, "sites": [["Mg", "2e", 0, 0, 0.2567], ["Ta", "1a", 0, 0, 0], ["Al", "1b", 0, 0, 0.5], ["B", "4h", "1/3", "2/3", 0.124], ["B", "4h", "1/3", "2/3", 0.3854]], "relaxed_in": "r²SCAN", "starting_structure": "a calculated one, made by putting other elements into a structure from the Materials Project or the Crystallography Open Database and relaxing it with the learned potential PET-OMat"}, "values": {"unscreened_plasma_energy_of_free_electrons_eV": 5.12, "least_unscreened_plasma_energy_over_polarisations_eV": 3.11, "polarisation_of_plasmon_and_onset": "across c", "lowest_plasmon_eV": null, "interband_onset_eV": null, "reflectance_percent": {"450 nm": 39, "550 nm": 44, "633 nm": 49, "650 nm": 50}, "permittivity_at_633_nm": {"ε1": -1.4, "ε2": 13}, "dip_in_reflectance": {"wavelength_nm": 410, "reflectance_percent": 28}, "interband_ε2": {"0.5 eV": 24, "0.75 eV": 23, "1 eV": 23, "1.25 eV": 17, "1.5 eV": 15, "2 eV": 12, "3 eV": 6.4, "5 eV": 7.6}, "plasmonic_quality_−ε1/ε2_at_633_nm": 0.11, "colour_CIELAB": {"L*": 73, "a*": -2, "b*": 7, "C*": 8}, "sunlight_absorbed_by_an_opaque_piece_percent": 46, "daylight_through_a_10_nm_film_percent": 36, "width_of_hyperbolic_range_eV": 0.0, "absorption_of_a_small_sphere_in_water_um2_per_um3": {"400 to 700 nm": 21, "700 to 1350 nm": 7.5}, "mean_interband_ε2_from_800_to_2500_nm": 20}, "ground_state": {"method": "r²SCAN", "program": "dft", "energy_above_hull_meV_per_atom": 15, "magnetic_order": "none"}, "notes_on_the_results": {"notes": ["The free electrons' plasma energy is 5.12 eV (5.9 across c and 3.1 along c). The plasmon is given for light polarised across c, where the crystal conducts best. That polarisation's ε₁ first rises through zero at 2.71 eV, but with an ε₂ of 7.1 that is too damped to count as a plasmon. That polarisation has no plasmon up to 19 eV.", "Up to 8 eV, the mean ε₂ of the transitions between bands has local peaks of 9.8 at 3.5 eV and 15 at 6.5 eV. For light polarised across c, the ε₂ of the transitions between bands is already over 1 at 0.3 eV, the lowest energy that is looked at, so no onset is given.", "Between 0.5 and 5 eV, a small sphere of it in water absorbs with its most prominent peak at 2.80 eV, where its cross-section for each volume is 30 μm² per μm³ and ε is 0.62 + 6.5i for the polarisation that absorbs most. By 5 eV that cross-section has risen further, to 42. The sphere's plasmon needs ε₁ near −3.5 and a small ε₂.", "From 2.03 eV to 2.79 eV, ε₁ is negative for one polarisation and positive for another, and that is the widest of several such stretches. But to count as hyperbolic it has to be larger in size than ε₂ in both, and no such range is 0.05 eV wide. Within that stretch it comes nearest at 2.44 eV, where ε is −2.6 + 10i across c and 7.7 + 14i along c."]}, "run_times": {"this_property": ["r²SCAN single point with independent-particle optics (12 atoms, 784 k-points, 44 empty bands, k·p interpolation between the k-points): 12 min on 4 vCPUs (AMD EPYC)."]}}